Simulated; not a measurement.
{"formula": "NaGa(SeO3)2", "space_group": "Pnma", "property": "electric field gradients and quadrupole couplings", "method": {"name": "r²SCAN", "program": "dft", "known_error": "In our tests on 74 crystals, 83 quadrupole couplings of various elements lay typically 10% from the measured ones, and within 25% four times in five, though small ones can be far off."}, "notes": ["The gradients are for atoms at rest. Vzz is the tensor's principal value of largest size. A coupling is the size of eQVzz/h, for the isotope's tabulated quadrupole moment Q (Stone, IAEA, INDC(NDS)-0833, 2021). A site's number counts its element's sites in the structure's order.", "The remaining notes are on the crystal's structure and ground state.", "The gap in r²SCAN is typically 20 to 30% too narrow, by our tests."], "structure": {"cell": {"a": 12.47, "b": 5.321, "c": 7.828}, "sites": [["Na", "4c", 0.1119, 0.25, 0.013], ["Ga", "4c", 0.3985, 0.25, 0.2004], ["Se", "4c", 0.2065, 0.25, 0.4892], ["Se", "4c", 0.4332, 0.25, 0.7899], ["O", "4c", 0.339, 0.25, 0.4338], ["O", "4c", 0.4813, 0.25, 0.992], ["O", "8d", 0.002, 0.0062, 0.8001], ["O", "8d", 0.2115, -0.0002, 0.6259]], "relaxed_in": "r²SCAN", "starting_structure": "a measured one from the Crystallography Open Database"}, "values": {"sites": {"Na": {"Vzz_1e21_V_per_m2": 0.31, "asymmetry": 0.71, "isotope": "23Na", "quadrupole_coupling_size_MHz": 0.768, "highest_NQR_line_MHz": 0.415}, "Ga": {"Vzz_1e21_V_per_m2": -2.59, "asymmetry": 0.02, "Vzz_axis": "towards a neighbouring O", "isotope": "69Ga", "quadrupole_coupling_size_MHz": 10.7, "highest_NQR_line_MHz": 5.35}, "Se1": {"Vzz_1e21_V_per_m2": -33.9, "asymmetry": 0.0}, "Se2": {"Vzz_1e21_V_per_m2": -36.1, "asymmetry": 0.06}, "O1": {"Vzz_1e21_V_per_m2": 14.0, "asymmetry": 0.32, "isotope": "17O", "quadrupole_coupling_size_MHz": 8.69, "highest_NQR_line_MHz": 2.56}, "O2": {"Vzz_1e21_V_per_m2": 14.2, "asymmetry": 0.46, "isotope": "17O", "quadrupole_coupling_size_MHz": 8.79, "highest_NQR_line_MHz": 2.54}, "O3": {"Vzz_1e21_V_per_m2": 14.5, "asymmetry": 0.23, "isotope": "17O", "quadrupole_coupling_size_MHz": 8.97, "highest_NQR_line_MHz": 2.66}, "O4": {"Vzz_1e21_V_per_m2": 14.6, "asymmetry": 0.23, "isotope": "17O", "quadrupole_coupling_size_MHz": 9.02, "highest_NQR_line_MHz": 2.68}}}, "ground_state": {"method": "r²SCAN", "program": "dft", "energy_above_hull_meV_per_atom": 0, "magnetic_order": "none"}, "notes_on_the_results": {"notes": ["Among the atoms of Ga, Vzz lies along 2 different directions.", "By Löwdin's projections, Ga's p orbital along the axis of Vzz holds 0.44 electrons, and the two across it 0.45 each on average. These counts move charge from anions to cations, so they compare only between sites with like neighbours, and to about 0.03 electron. In our tests an imbalance of under 0.2 electron followed the gradient poorly."]}, "run_times": {"this_property": ["r²SCAN single point with electric field gradients (40 atoms, 105 k-points): 15 s on 16 vCPUs (AMD EPYC).", "r²SCAN single point (40 atoms, 105 k-points): 32 s on 16 vCPUs (AMD EPYC).", "Together these used 13 vCPU-minutes."]}}